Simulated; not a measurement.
{"formula": "BaHfS3", "space_group": "Pnma", "property": "Seebeck coefficient against doping and temperature", "of": {"carriers": "electrons"}, "method": {"name": "Boltzmann equation at a constant relaxation time, on HSE06's bands with spin–orbit coupling, as our own script fitted them to its levels and r²SCAN's", "program": "The DFT code and BoltzTraP2 26.3.1", "known_error": "In our only tests with gaps over 1 eV in r²SCAN, on three oxides and TiCoSb, whose gaps reach 2.2 eV, it fell short of all 14 measured coefficients, typically by a third. Our checks add no k-points between the lines that a note describes, so a value can occasionally be off by several times what they show, above all where many bands cross near an edge, as in a supercell."}, "notes": ["Each mass is that of one parabolic band with as many electrons and the same conductivity or Seebeck coefficient.", "The values without an axis are for grains of all orientations side by side.", "While one sign of carrier conducts, the coefficient depends on how the relaxation time changes with energy, and not on its length. The second set of values has scattering in proportion to the density of states, which in doped crystals missed measurements by more, nearly always falling short, and sometimes had the wrong sign.", "Doping only moves the Fermi level in the static crystal's bands, which is crude at 10²¹ per cm³. Phonon drag and polarons are left out, and whether the crystal can be so doped or so heated isn't calculated.", "The remaining notes are on the crystal's structure and ground state.", "The gap in r²SCAN is typically 20 to 30% too narrow, by our tests.", "With spin–orbit coupling a gap in r²SCAN is usually too narrow, so it needn't be nearer the real one than the gap without."], "caution": "The crystal's structure or ground state is in some doubt; see the notes after the results.", "values": {"net_doping_per_cm3": [1e+18, 1e+19, 1e+20, 1e+21], "seebeck_coefficient_microvolt_per_K": {"300 K": [-425, -248, -133, -40], "600 K": [-590, -395, -222, -77], "900 K": [-662, -465, -275, -106]}, "seebeck_coefficient_with_scattering_by_density_of_states_microvolt_per_K": {"300 K": [-317, -136, -48, -32], "600 K": [-453, -261, -117, -58], "900 K": [-546, -351, -181, -79]}, "seebeck_coefficient_by_axis_microvolt_per_K": {"a": {"300 K": [-426, -251, -139, -44], "600 K": [-600, -406, -232, -82], "900 K": [-674, -476, -286, -111]}, "b": {"300 K": [-421, -242, -124, -35], "600 K": [-575, -380, -208, -69], "900 K": [-646, -449, -260, -97]}, "c": {"300 K": [-434, -258, -141, -43], "600 K": [-603, -408, -232, -80], "900 K": [-673, -475, -284, -110]}}, "conductivity_over_relaxation_time_1e18_per_ohm_m_s": {"300 K": [0.071, 0.69, 6.5, 62], "600 K": [0.066, 0.66, 6.5, 60], "900 K": [0.064, 0.63, 6.3, 59]}, "conductivity_over_relaxation_time_by_axis_1e18_per_ohm_m_s": {"a": {"300 K": [0.058, 0.56, 5.6, 61], "600 K": [0.057, 0.57, 5.8, 60], "900 K": [0.058, 0.58, 5.9, 59]}, "b": {"300 K": [0.1, 1.0, 9.0, 68], "600 K": [0.089, 0.88, 8.4, 67], "900 K": [0.08, 0.8, 7.7, 65]}, "c": {"300 K": [0.05, 0.49, 5.1, 55], "600 K": [0.051, 0.51, 5.2, 54], "900 K": [0.052, 0.52, 5.3, 53]}}, "undoped_seebeck_coefficient_microvolt_per_K": {"900 K": -798}, "undoped_seebeck_coefficient_with_scattering_by_density_of_states_microvolt_per_K": {"900 K": -1007}, "undoped_seebeck_coefficient_by_axis_microvolt_per_K": {"a": {"900 K": -776}, "b": {"900 K": -836}, "c": {"900 K": -769}}, "undoped_conductivity_over_relaxation_time_1e18_per_ohm_m_s": {"900 K": 5.5e-05}, "undoped_conductivity_over_relaxation_time_by_axis_1e18_per_ohm_m_s": {"a": {"900 K": 5.1e-05}, "b": {"900 K": 6.7e-05}, "c": {"900 K": 4.6e-05}}, "undoped_carriers_of_each_sign_per_cm3": {"900 K": 700000000000000.0}, "fermi_level_above_the_conduction_band_bottom_eV": {"300 K": [-0.05, 0.02, 0.12, 0.32], "600 K": [-0.18, -0.06, 0.08, 0.32], "900 K": [-0.35, -0.17, 0.02, 0.31]}, "conductivity_mass_in_electron_masses": {"300 K": [0.4, 0.41, 0.43, 0.46], "600 K": [0.43, 0.43, 0.44, 0.47], "900 K": [0.44, 0.44, 0.45, 0.48]}, "seebeck_mass_in_electron_masses": {"300 K": [0.59, 0.67, 1.1, 1.4], "600 K": [1.1, 1.1, 1.2, 1.3], "900 K": [1.2, 1.2, 1.3, 1.3]}, "highest_power_factor_over_relaxation_time_1e10_W_per_m_K2_s": {"300 K": 16, "600 K": 44, "900 K": 72}, "doping_at_that_power_factor_per_cm3": {"300 K": 4e+20, "600 K": 4e+20, "900 K": 5e+20}, "seebeck_coefficient_at_that_power_factor_microvolt_per_K": {"300 K": -81, "600 K": -127, "900 K": -148}, "with_a_coefficient_of_at_least_100_microvolt_per_K": {"highest_power_factor_over_relaxation_time_1e10_W_per_m_K2_s": {"300 K": 15}, "doping_at_that_power_factor_per_cm3": {"300 K": 2e+20}, "seebeck_coefficient_at_that_power_factor_microvolt_per_K": {"300 K": -101}}, "gap_of_these_bands_eV": 1.95}, "structure": {"cell": {"a": 7.059, "b": 9.96, "c": 7.012}, "sites": [["Ba", "4c", 0.0412, 0.25, 0.4917], ["Hf", "4a", 0, 0, 0], ["S", "4c", 0.4961, 0.25, 0.5591], ["S", "8d", 0.2144, 0.5308, 0.7147]], "relaxed_in": "r²SCAN", "starting_structure": "a calculated one from the Materials Project"}, "ground_state": {"method": "r²SCAN", "program": "dft", "energy_above_hull_meV_per_atom": 0, "magnetic_order": "none"}, "notes_on_the_results": {"notes": ["The bands are r²SCAN's, corrected by a fit to HSE06's own levels at 35 k-points. Near the edges the fit misses a point that is left out of it by about 5 meV, on average.", "The bands have a gap of 1.95 eV, against a gap of 1.47 eV in r²SCAN with spin–orbit coupling.", "Within 0.3 eV of their bottom, the conduction bands have minima at Γ (one valley), at Γ (one valley, 0.07 eV higher), at the zone-boundary point k = (0.5, 0, 0.5) (one valley, 0.21 eV higher) and at Γ (one valley, 0.23 eV higher). Here k is in the reciprocal axes of the conventional cell. Valleys with a barrier of under 15 meV between them count as one. Where two bands cross, the interpolation can make the crossing look like a valley.", "The sums count the calculated bands' states within 1.2 eV of the band edges, with BoltzTraP2's limit on the Fermi function's argument (fd._FD_XMAX) set to 60. For the second set, our script finds the mean squared velocity at each energy in bins of 0.005 meV, on up to eight randomly shifted k-meshes.", "BoltzTraP2 interpolated the bands from 524 k-points that symmetry leaves distinct, and misses further points near the edges by about 1 meV. The crystal's lattice planes lie up to 10.0 Å apart, so each k-point near a band edge was put on a line of 12 across the zone, at right angles to those planes. As a check, the sums were repeated with lines of half as many, and with a Fourier series that is smoother from one line to the next, each time with other random shifts. That changes the given tables of Seebeck coefficients and conductivities by 3% or less, with a coefficient's size taken as at least 86 μV/K and at most 500.", "The undoped values hang on the gap, and the coefficient above all on the assumption that electrons and holes have the same relaxation time. At 900 K they hold only for a perfect crystal, since a real one's defects can outnumber so few carriers. At 300 and 600 K so few carriers cross the gap that they aren't given.", "The highest power factor is sought among the dopings of 10¹⁷ to 10²¹ per cm³ that give the coefficient the carriers' own sign, and leave the Fermi level within 0.5 eV of the gap. At 300 K its coefficient is under 100 μV/K in size, so the carriers' own conduction of heat would leave a poor thermoelectric.", "The remaining notes are on the crystal's structure and ground state.", "Learned potentials relaxed some other structures of this formula and put them higher, and DFT didn't calculate them, so one may still be lower."]}, "run_times": {"this_property": ["r²SCAN+SOC single point with band energies, 7 runs (20 atoms, 24 k-points): from 18 s (bands at 5 k-points) to 60 s (bands at 46 k-points) on 16 vCPUs (AMD EPYC), summing to 4.8 min.", "Gaussian-process model of a hybrid's correction to the bands, 3 runs: 1 to 2 s each on 4 vCPUs (AMD EPYC), summing to 5 s.", "HSE06+SOC single point with band energies, 4 runs (20 atoms, 8 k-points, light settings): from 97 s (bands at 6 k-points) to 2.1 min (bands at 9 k-points) on 32 vCPUs (AMD EPYC), summing to 7.4 min.", "r²SCAN+SOC single point with band energies, 5 runs (20 atoms, 24 k-points, bands at 69 k-points): 70 s to 3.7 min each on 16 vCPUs (Intel Xeon), summing to 12 min.", "BoltzTraP2, band interpolation and Boltzmann transport, 3 runs (20 atoms, 16 bands): from 20 s to 20 s (both of those: 524 irreducible k-points) on 4 vCPUs, summing to 60 s.", "BoltzTraP2, band interpolation and search for valleys (20 atoms, 16 bands, 185 irreducible k-points): 4 s on 4 vCPUs (AMD EPYC).", "Together these used 8.4 vCPU-hours."]}}